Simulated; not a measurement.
{"formula": "ScHfIr6", "space_group": "P4/mmm", "property": "Mössbauer parameters", "of": {"nucleus": "193Ir"}, "method": {"name": "r²SCAN", "program": "dft", "known_error": "These runs use's own PAW data, which differ from the ground state's."}, "notes": ["Spin–orbit coupling is left out, which can move the gradients at and beside Hf and Ir. In our tests it moved some heavy elements' by next to nothing, and Bi's in Bi₂Se₃ by over half."], "values": {"sites": {"Ir1": {"isomer_shift_mm_per_s": 0.62, "quadrupole_splitting_mm_per_s": -0.7, "Vzz_1e21_V_per_m2": -4.55, "asymmetry": 0.03, "Vzz_axis": "along c"}, "Ir2": {"isomer_shift_mm_per_s": 0.62, "quadrupole_splitting_mm_per_s": -0.74, "Vzz_1e21_V_per_m2": -4.82, "asymmetry": 0.01, "Vzz_axis": "at right angles to c"}}, "mean_isomer_shift_mm_per_s": 0.62}, "structure": {"cell": {"a": 5.56, "c": 3.929}, "sites": [["Sc", "1a", 0, 0, 0], ["Hf", "1c", 0.5, 0.5, 0], ["Ir", "2f", 0, 0.5, 0], ["Ir", "4k", 0.2491, 0.2491, 0.5]], "relaxed_in": "r²SCAN", "starting_structure": "a guess, made by putting other elements into another crystal's structure, and relaxing or resizing it with learned potentials"}, "ground_state": {"method": "r²SCAN", "program": "dft", "energy_above_hull_meV_per_atom": 8, "magnetic_order": "none"}, "notes_on_the_results": {"notes": ["The parameters are for atoms at rest. Velocities are for the γ ray of 73 keV. The splitting has the sign of eQVzz, for the ground level's tabulated quadrupole moment Q of +751 mb (Stone, IAEA, INDC(NDS)-0833, 2021). A site's number counts its element's sites in the structure's order.", "By Löwdin's projections in the DFT code, Ir1's d orbitals hold 7.94 electrons, and dxy + dx²−y² − (dxz + dyz)/2 − dz² is +0.13, with z along the axis of Vzz; Ir2's d orbitals hold 7.94 electrons, and dxy + dx²−y² − (dxz + dyz)/2 − dz² is +0.13, with z along the axis of Vzz. These counts move charge from anions to cations, so they compare only between sites with like neighbours, and to about 0.03 electron. A positive imbalance makes Vzz more positive, but uneven p orbitals, which aren't counted, often outweigh it.", "The isomer shift is against Ir metal, from the density at the nucleus by a straight line that is fitted to the measured shifts of 7 sites. So few sites make the known error itself unsure, and five of them are complex ions, which we calculated in salts of our own choice."]}, "run_times": {"this_property": ["r²SCAN single point with electric field gradients (8 atoms, 3,328 k-points): 2.0 min on 4 vCPUs (Intel Xeon).", "r²SCAN single point with electric field gradients on a coarser k-mesh as a check (8 atoms, 1,408 k-points): 27 s on 4 vCPUs (Intel Xeon).", "r²SCAN single point (8 atoms, 784 k-points): 26 s on 4 vCPUs (AMD EPYC).", "Together these used 11 vCPU-minutes."]}}